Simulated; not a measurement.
{"material": "AlN with In on 8.33% of the cation sites and Y on 8.33% of the cation sites, stress-free", "series": ["AlN with 4 X on cation sites and 4 Y on cation sites, in a cell of 48 formula units, stress-free: the element X changes", "AlN with n In on cation sites and n Y on cation sites, in a cell of 48 formula units, stress-free: the number n changes", "AlN with 4 In on cation sites and 4 X on cation sites, in a cell of 48 formula units, stress-free: the element X changes"], "method": "Plane-wave PAW DFT in our DFT code, with static nuclei, in a neutral periodic cell of 48 formula units, Al40In4Y4N48. Structures were searched with the learned potential PET-MAD, which also proposed the steps, and relaxed on r²SCAN+rVV10's forces at the k-point (¼, ¼, ¼). Values in r²SCAN, PBEsol and LDA are each relaxed again in that functional, on its own lattice, and HSE06's are single points on the r²SCAN+rVV10 structures. Energies, gaps and charges are taken on four k-points that include Γ, after a search for lower electronic states, which also tries spin in the main method, and in the others if the gap is narrow. A gap is between the last filled and the first empty level there, a defect's included. The smooth cutoff is centred at 570 eV, or 510 eV in HSE06. The cell's size and c/a are free, and it keeps its hexagonal shape. The cations are in one fixed quasi-random arrangement. Coordinations are Hoppe's effective ones, with their weighted bond lengths. The dopants' and vacancies' sites aren't searched again in the reversed state, so it can differ in energy. Uniform reversal is a climbing elastic band on which the columns of atoms along c are held in step. The atoms are otherwise free. A barrier is its top over the starting state. That top wasn't tested for a second unstable direction, so a lower way may lie beside it. The polarisation is half the charge that a reversal moves along c, by Berry phases. Those phases, and the images' and the reversed state's energies, are at (¼, ¼, ¼). The steepest slope is the field along c at which the band's own path would run downhill throughout. Nothing is relaxed in a field, so it only estimates the intrinsic coercive field. Real films switch by nuclei and moving walls, at lower fields. The free path holds no atoms, and its barrier depends on the cell's size. It was searched with PET-MAD, on which its way between the saddles rests. The other methods have only the saddle that is highest in the main one.", "known_errors": ["The checks against measurements give mean differences, for r²SCAN+rVV10 unless another method is named. Our marks were set beforehand. A value's is in brackets, and changes between compositions or stresses have to be within 50% of their size, with 80% going the right way.", "The polarisation, against the remanent one of AlScN, AlBN, AlYN, AlGdN, GaScN and ZnMgO films: 7% off on 15 values (mark 10%); the changes are 37% off; 6 of 6 go the right way. This met our marks.", "The steepest slope of a uniform reversal's energy against its polarisation, in stress-free cells, against alloy films' coercive fields: 4.0 times as large on 9 values (mark 50%). This missed our marks. In clamped AlScN it's 6 times. Films switch by nuclei and moving walls.", "That slope's relative changes, against those of coercive fields: the changes are 39% off; 12 of 14 go the right way. This met our marks.", "Barriers have no measured values. Other dopants weren't checked, nor the effects of vacancies.", "VASP's r²SCAN+rVV10 differs by 1% on 6 barriers (of 228 meV per formula unit on average).", "In undoped crystals, on 24 barriers (of 409 meV per formula unit on average), the differences from the RPA are 3% for r²SCAN+rVV10, 4% for r²SCAN, 8% for PBEsol, 4% for LDA and 2% for HSE06.", "The free path is searched twice, the second time harder, and the lower sound one is kept. ", "Our DFT code warns that the Berry phases' mesh is coarse, but 2×2×4 k-points changed 7 polarisations by 0.2% at most.", "Another quasi-random arrangement of the dopants changed 12 uniform barriers by 4% on average, and 19 meV per formula unit at most."], "starting_state": {"r²SCAN+rVV10": {"a_A": 3.197, "c_A": 5.091, "c_over_a": 1.592, "mean_u": 0.3834, "least_and_most_buckling_of_a_column_A": [0.3, 0.69], "volume_per_cation_site_A3": 22.53, "by_element": {"Al": {"coordination": 4.0, "bond_A": 1.904, "bader_charge_e": 2.49}, "In": {"coordination": 4.0, "bond_A": 2.127, "bader_charge_e": 1.55}, "Y": {"coordination": 4.0, "bond_A": 2.193, "bader_charge_e": 1.96}, "N": {"coordination": 3.7, "bond_A": 1.921, "bader_charge_e": -2.37}}}, "gap_eV": {"r²SCAN+rVV10": 3.5, "HSE06": 4.32}}, "uniform_reversal": {"by the layered hexagonal structure": {"motion": "Each buckled layer flattens, and buckles the other way.", "barrier_meV_per_formula_unit": {"r²SCAN+rVV10": 263.5, "r²SCAN": 272.8, "PBEsol": 224.2, "LDA": 225.6, "HSE06": 260.5}, "polarisation_uC_per_cm2": {"r²SCAN+rVV10": 125.4, "r²SCAN": 125.2, "PBEsol": 124.7, "LDA": 126.7}, "steepest_slope_as_a_field_there_and_back_MV_per_cm": {"r²SCAN+rVV10": [31.4, 30.6], "r²SCAN": [32.6, 31.2], "PBEsol": [27.2, 26.4], "LDA": [27.8, 27.0]}, "reversed_state's_energy_meV_per_formula_unit": {"r²SCAN+rVV10": 4.7, "r²SCAN": 4.6, "PBEsol": 4.6, "LDA": 4.9}, "r²SCAN+rVV10": {"anions'_mean_travel_against_the_cations_A": 1.186, "effective_charge_of_an_anion_over_that_travel_e": -2.98, "images": {"charge_switched_uC_per_cm2": [0.0, 7.4, 17.6, 32.3, 53.9, 84.3, 124.8, 165.5, 196.3, 218.2, 232.9, 243.4, 250.9], "energy_meV_per_formula_unit": [0.0, 16.3, 59.3, 122.3, 193.3, 247.2, 263.5, 247.8, 194.6, 124.4, 62.9, 20.2, 4.7], "largest_force_left_eV_per_A": 0.02}}, "top": {"r²SCAN+rVV10": {"a_A": 3.381, "c_A": 4.334, "c_over_a": 1.282, "mean_u": 0.4994, "least_and_most_buckling_of_a_column_A": [-0.01, 0.01], "volume_per_cation_site_A3": 21.45, "by_element": {"Al": {"coordination": 4.3, "bond_A": 1.957, "bader_charge_e": 2.51}, "In": {"coordination": 4.9, "bond_A": 2.153, "bader_charge_e": 1.64}, "Y": {"coordination": 4.8, "bond_A": 2.21, "bader_charge_e": 1.96}, "N": {"coordination": 4.2, "bond_A": 1.978, "bader_charge_e": -2.39}}}, "gap_eV": {"r²SCAN+rVV10": 2.86, "HSE06": 3.58}}}}, "lowest_free_path_found": {"search": "PET-MAD relaxed 10 paths, towards 1 reversed state. The one that was kept, by its r²SCAN+rVV10 top, began as the route by the layered hexagonal structure, taken as a moving front. It has 20 high summits in PET-MAD, of which r²SCAN+rVV10 refined 1.", "barrier_meV_per_formula_unit": {"r²SCAN+rVV10": 82.9, "r²SCAN": 79.7, "PBEsol": 80.2, "LDA": 83.8, "HSE06": 79.6}, "r²SCAN+rVV10": {"barrier_eV_per_cell": 3.98, "barrier_over_the_lowest_uniform_one": 0.31, "columns_at_the_top": {"under a fifth of the way": 13, "on their way": 2, "over four fifths of the way": 9}}, "top": {"r²SCAN+rVV10": {"a_A": 3.211, "c_A": 5.127, "c_over_a": 1.597, "mean_u": 0.4809, "least_and_most_buckling_of_a_column_A": [-0.71, 0.67], "volume_per_cation_site_A3": 22.89, "by_element": {"Al": {"coordination": 3.9, "bond_A": 1.899, "bader_charge_e": 2.49}, "In": {"coordination": 3.9, "bond_A": 2.128, "bader_charge_e": 1.55}, "Y": {"coordination": 3.9, "bond_A": 2.192, "bader_charge_e": 1.97}, "N": {"coordination": 3.7, "bond_A": 1.915, "bader_charge_e": -2.37}}}, "gap_eV": {"r²SCAN+rVV10": 3.1, "HSE06": 3.92}}}, "changes": {"from": "AlN, stress-free", "the barrier to uniform reversal by the layered hexagonal structure, in meV per formula unit": {"r²SCAN+rVV10": 37.3, "r²SCAN": 38.0, "PBEsol": 29.7, "LDA": 31.5, "HSE06": 36.9, "methods_agree_on_the_sign": "yes"}, "the barrier on the lowest free path found, in meV per formula unit": {"r²SCAN+rVV10": -12.1, "r²SCAN": -11.7, "PBEsol": -12.3, "LDA": -12.2, "HSE06": -12.4, "methods_agree_on_the_sign": "yes"}, "the polarisation that reverses by the layered hexagonal structure, in μC/cm²": {"r²SCAN+rVV10": -9.6, "r²SCAN": -9.5, "PBEsol": -9.1, "LDA": -9.3, "methods_agree_on_the_sign": "yes"}}, "r²SCAN+rVV10_structure_at_the_top_by_the_layered_hexagonal_structure": {"cell_A": [[10.142, 0.0, 0.0], [0.0, 11.711, 0.0], [0.0, 0.0, 8.668]], "fractional_positions": {"Al": "0.9997 0.0023 0.9685; 0.1601 0.2457 0.9705; 0.9978 0.1619 0.2199; 0.1628 0.4090 0.2105; 0.9956 0.0024 0.4737; 0.1572 0.2474 0.4714; 0.9982 0.1647 0.7218; 0.1559 0.4069 0.7319; 0.0042 0.5045 0.9610; 0.1567 0.7592 0.9652; 0.0052 0.6740 0.2202; 0.1601 0.9248 0.2142; 0.0010 0.5031 0.4826; 0.1567 0.7598 0.4766; 0.9981 0.6691 0.7224; 0.1594 0.9240 0.7273; 0.3281 0.0031 0.9698; 0.5015 0.2428 0.9753; 0.3281 0.1711 0.2130; 0.5025 0.4008 0.2156; 0.5053 0.2408 0.4651; 0.3285 0.1670 0.7278; 0.3309 0.4856 0.9716; 0.5002 0.7566 0.9589; 0.4977 0.9280 0.2207; 0.5035 0.7599 0.4830; 0.5018 0.9241 0.7214; 0.8348 0.2488 0.9607; 0.6703 0.1619 0.2264; 0.6732 0.9988 0.4726; 0.8349 0.2462 0.4810; 0.6698 0.1624 0.7152; 0.8389 0.4173 0.7222; 0.6682 0.4990 0.9619; 0.8402 0.7506 0.9625; 0.8420 0.9183 0.2268; 0.6727 0.4980 0.4800; 0.8398 0.7522 0.4801; 0.6727 0.6716 0.7214; 0.8381 0.9167 0.7159", "In": "0.3289 0.0053 0.4708; 0.5081 0.4032 0.7236; 0.3282 0.6694 0.7225; 0.6720 0.9990 0.9714", "Y": "0.3257 0.6664 0.2168; 0.3316 0.4881 0.4742; 0.8429 0.4134 0.2209; 0.6682 0.6723 0.2210", "N": "0.9993 0.0041 0.2196; 0.1576 0.2459 0.2147; 0.9982 0.1638 0.4758; 0.1424 0.4039 0.4728; 0.9967 0.0034 0.7219; 0.1622 0.2446 0.7264; 0.9957 0.1651 0.9656; 0.1581 0.4097 0.9689; 0.0254 0.5163 0.2187; 0.1494 0.7680 0.2141; 0.0025 0.6665 0.4786; 0.1492 0.9172 0.4719; 0.0030 0.5030 0.7243; 0.1474 0.7643 0.7277; 0.9993 0.6670 0.9635; 0.1633 0.9238 0.9691; 0.3289 0.0063 0.2093; 0.5020 0.2370 0.2187; 0.3289 0.1872 0.4672; 0.5250 0.4008 0.4607; 0.3279 0.0028 0.7311; 0.5002 0.2241 0.7208; 0.3300 0.1701 0.9731; 0.5041 0.4086 0.9760; 0.3334 0.4704 0.2060; 0.4958 0.7742 0.2193; 0.3297 0.6873 0.4759; 0.5119 0.9193 0.4771; 0.3191 0.4841 0.7391; 0.5150 0.7618 0.7220; 0.3317 0.6667 0.9648; 0.4860 0.9174 0.9641; 0.6702 0.9983 0.2322; 0.8346 0.2302 0.2240; 0.6707 0.1633 0.4723; 0.8375 0.4175 0.4869; 0.6736 0.9994 0.7109; 0.8334 0.2490 0.7168; 0.6703 0.1789 0.9690; 0.8390 0.4157 0.9553; 0.6512 0.4895 0.2150; 0.8540 0.7602 0.2260; 0.6676 0.6665 0.4865; 0.8368 0.9168 0.4731; 0.6807 0.5069 0.7259; 0.8368 0.7530 0.7159; 0.6699 0.6704 0.9552; 0.8505 0.9089 0.9691"}}, "run_times": ["one route's r²SCAN+rVV10 relaxations and elastic bands in our DFT code, with starts and steps from PET-MAD (96 atoms): 596 s on 8 vCPUs (AMD EPYC 9755).", "a search for paths with PET-MAD, and its r²SCAN+rVV10 saddles in our DFT code, 2 runs (96 atoms): 2,449 to 6,850 s each on 16 vCPUs (AMD EPYC 9755).", "r²SCAN+rVV10 single points in our DFT code, with a search for lower electronic states and Bader charges (96 atoms): 643 s on 8 vCPUs (AMD EPYC 9755).", "the phases, bands and saddle relaxed again in r²SCAN, in our DFT code, with steps from PET-MAD (96 atoms): 445 s on 8 vCPUs (AMD EPYC 9755).", "r²SCAN single points in our DFT code, with a search for lower electronic states (96 atoms): 316 s on 8 vCPUs (AMD EPYC 9755).", "the phases, bands and saddle relaxed again in PBEsol, in our DFT code, with steps from PET-MAD (96 atoms): 409 s on 8 vCPUs (AMD EPYC 9755).", "PBEsol single points in our DFT code, with a search for lower electronic states (96 atoms): 60 s on 8 vCPUs (AMD EPYC 9755).", "the phases, bands and saddle relaxed again in LDA, in our DFT code, with steps from PET-MAD (96 atoms): 339 s on 8 vCPUs (AMD EPYC 9755).", "LDA single points in our DFT code, with a search for lower electronic states (96 atoms): 94 s on 8 vCPUs (AMD EPYC 9755).", "HSE06 single points in our DFT code, with a search for lower electronic states (96 atoms): 35 s on one H100.", "r²SCAN+rVV10 single points in our DFT code, with a search for lower electronic states and Berry phases (96 atoms): 415 s on 8 vCPUs (AMD EPYC 9755).", "r²SCAN single points in our DFT code, with a search for lower electronic states and Berry phases (96 atoms): 389 s on 8 vCPUs (AMD EPYC 9755).", "PBEsol single points in our DFT code, with a search for lower electronic states and Berry phases (96 atoms): 114 s on 8 vCPUs (AMD EPYC 9755).", "LDA single points in our DFT code, with a search for lower electronic states and Berry phases (96 atoms): 75 s on 8 vCPUs (AMD EPYC 9755)."]}